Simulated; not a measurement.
{"title": "HF splitting its H–F bond, from starts over In and AsH, on bare In₀.₅Ga₀.₅As(110) (after 1 HF)", "sort": "an anion's further protonation", "process": "chemical etching, by neutral molecules or atoms in a vacuum, with no ions, light or solvent", "equation": "*AsH + HF(g) → F (on 1 In) + *AsH–H", "notation": "A star marks an atom that is bound to the rest of the solid, a dot a dangling bond, and (g) one molecule or atom in the gas. A cation is written with every halogen that touches it, shared ones included, and without its other anions, so that isn't its valence.", "surface": "bare In₀.₅Ga₀.₅As(110). The surface had already been through *In + *As + HF(g) → *In–F + *As–H. Each earlier step gave the lowest such product that a search found, whatever its barrier.", "molecules": ["HF, hydrogen fluoride"], "series": [{"series": "A molecule parts over two of the surface's atoms (the etchant: HF; the proton's relay: none; the earlier steps: 1 × HF on one anion; the atoms to which its halves are drawn: a cation and AsH)", "what_changes": "the surface and its site", "here": "bare In₀.₅Ga₀.₅As(110); In and AsH"}, {"series": "A molecule parts over two of the surface's atoms (the etchant: HX; the proton's relay: none; the surface: bare In₀.₅Ga₀.₅As(110); the earlier steps: 1 × HX on one As; the atoms to which its halves are drawn: In and AsH)", "what_changes": "the halogen X", "here": "F"}], "method": {"slab": "The slab was cut from the bulk crystal, with 5 atomic layers and a bare, relaxed back. The lowest 2 are held. For this record DFT relaxed all but the 24 held atoms of the slab's 62 (Ga₁₅In₁₅As₃₀HF), in a periodic cell of 10.16 by 14.35 Å at 90° (1.46 nm²) that is 25 Å high. The cell's sides and the held atoms' places were set beforehand, with our DFT code, another plane-wave PAW code.", "dft": "Plane-wave PAW DFT in VASP 6.6.1, with a cutoff of 500 eV, a 2×2 mesh of k-points shifted from Γ by 0.5 and 0.5 of a step, Gaussian smearing of 0.01 eV and a dipole correction. Each gas is one molecule in a box, at the same cutoff. The PAW datasets are VASP's As_GW, As_d, F_GW_new, Ga_d, H_GW and In_d, whose projectors are applied in real space on slabs. Of an element's two, the one with the d shell as valence is for its atoms in the bonds that the search named, those that leave, those bound to N, O or F before the step, and a gas's. Structures were converged on r²SCAN+rVV10's own forces, to 0.045 eV/Å unless a doubt says otherwise, by our optimiser, in which a learned potential only chooses the next point. A few later relaxations took BFGS steps instead. Each energy is then a single point from a fresh start, with its total moment held at a whole number. Where a closed shell on a slab had orbitals that polarise easily, or a narrow gap, a start with opposed moments was tried too, and a triplet if that won, if the gap was narrow or, in r²SCAN+rVV10, if one atom had filled and empty levels close together. A molecule with a small gap was tried at other total moments. Other methods began from r²SCAN+rVV10's moments, and on a slab kept an open shell's total. The lowest state is given, and that search can miss a lower one. The values in HSE06-D3(BJ), rev-vdW-DF2 and RPBE are such single points on r²SCAN+rVV10's structures, and not those methods' own minima or saddles. RPBE has no dispersion term, so can put a state that dispersion binds, as it does a large adsorbed molecule, far too high. Short launches in RPBE start each run, seed its spins, and print the charges of r²SCAN+rVV10's orbitals, which they then hold still. Their energies and forces, of which VASP can warn, aren't used. HSE06's exact exchange is on VASP's coarser grid (PRECFOCK = Fast), which by an estimate puts about 1% of such cases off by 0.02 to 0.05 eV, or over 10% of a small value.", "search": "Paths were searched with the potential PET-MAD (PET-MAD-S 1.6, learned from r²SCAN without spin), with D3(BJ) added. From 2 choices of reacting atoms it relaxed 112 poses with the bonds half made, tried to climb from 16 of them to saddles, and drove the bonds from 10 other starts, and found 22 paths, repeats included. 2 of the lowest paths were then tried in DFT. The record gives one that runs downhill from the gas if there is one, and otherwise the lowest, preferring those without side reactions. Each saddle has a negative curvature in DFT, and was followed down on both sides. A lower path, or another reaction altogether, may exist. Any barrier between the gas and the path's start wasn't searched for in DFT. Beside those counts, a second search from 34 new starts, with another learned potential, offered DFT one further path. DFT also relaxed an adsorbed form that an earlier search had met on this surface, for this step or another. That gave the adsorbed complex.", "zero_point_terms": "They are harmonic, from the vibrations of 10 atoms at and around the reacting bonds, with all the others held. DFT's are from central differences of 0.03 Å, which soften the turning of an X–H, so that a free H₂'s or HF's reads up to about 200i cm⁻¹. "}, "known_errors": ["This sort of step hasn't been checked against measurements. Where 17 saddles from the same search were set against experiments, mostly for small molecules on silicon and metals, r²SCAN+rVV10's energy from the gas was off by 0.38 eV on average (70% of their mean size), and too low in 16. These checks, and any counts of repeated searches, are from calculations in our DFT code, another code. The quickest 26 of 28 steps that were searched afresh in both codes had the same sort of outcome, though in one a search found only a part of the path. Their r²SCAN+rVV10 barriers and other energies differed by a mean 0.018 eV (under 2%), and by at most 0.05 eV but for two reaction energies (0.13 and 0.28 eV), whose searches probably found different products. The other 2 weren't compared.", "In a random 44 steps with a whole barrier, a harder search from another seed moved that by a mean 0.04 eV (3%), and lowered no highest saddle by over 0.05 eV, but in two it found only a barrier 0.3 or 0.5 eV (5 or 48%) higher. Of eight with a partial or stray path, it lowered one by 1.05 eV (75% of those barriers' mean). Of 11 with no barrier, it gave a saddle in one. ", "Energies are electronic ones, extrapolated to no smearing, with no zero-point, thermal or entropy terms and no spin–orbit coupling. They hold for this slab and coverage, and the slab's size wasn't varied for this case.", "A surface that earlier steps prepared may not be in its lowest form. "], "doubts": ["The alloy is modelled as ordered, with alternate cube planes of In and Ga, so that the two alternate along the face's chains.", "Some of these results are doubtful; see the notes after them."], "reacting_bonds": {"mechanism_searched": "The molecule's F is drawn towards In, but may end elsewhere. Its H goes to AsH.", "site_and_mechanism": "over two bonded atoms", "bonds_to_form": ["As58–H64"], "bonds_to_break": ["F63–H64"], "pairs_that_the_search_drew_together": ["In53–F63"], "bonds_free_to_break_or_stay": ["In53–As58"]}, "outcome": "One saddle was found on the path.", "values": [{"quantity": "barrier, for a later part of the step", "definition": "The energy of the saddle less that of the adsorbed complex. The path itself starts 0.98 eV above the latter, and no barrier between those two was calculated.", "eV": {"r²SCAN+rVV10": 1.14, "HSE06-D3(BJ)": 1.25, "rev-vdW-DF2": 1.12, "RPBE": 1.13}, "agreement": "The slab's 3 methods with dispersion span 0.13 eV, or 11% of r²SCAN+rVV10's value.", "zero_point_term_to_add_eV": {"r²SCAN+rVV10": -0.09}}, {"quantity": "saddle's energy from the gas, for a later part of the step", "definition": "The energy of the saddle less that of the reactants apart. It's negative where the saddle lies below the gas's level.", "eV": {"r²SCAN+rVV10": -0.12, "HSE06-D3(BJ)": 0.13, "rev-vdW-DF2": 0.01, "RPBE": 0.42}, "agreement": "The slab's 3 methods with dispersion disagree on the sign, and span 0.25 eV, or 208% of r²SCAN+rVV10's value. RPBE, without dispersion, has the opposite sign to r²SCAN+rVV10.", "zero_point_term_to_add_eV": {"r²SCAN+rVV10": -0.04}}, {"quantity": "reverse barrier, for a part of the step", "definition": "The energy of the saddle less that of the path's end.", "eV": {"r²SCAN+rVV10": 0.05, "HSE06-D3(BJ)": 0.06, "rev-vdW-DF2": 0.04, "RPBE": 0.07}, "agreement": "The slab's 3 methods with dispersion span 0.02 eV.", "zero_point_term_to_add_eV": {"r²SCAN+rVV10": -0.05}}, {"quantity": "adsorption energy", "definition": "The energy of the adsorbed complex less that of the reactants apart. It's negative where the gas binds, before it reacts. Only places near the reacting sites were searched.", "eV": {"r²SCAN+rVV10": -1.26, "HSE06-D3(BJ)": -1.13, "rev-vdW-DF2": -1.11, "RPBE": -0.71}, "agreement": "The slab's 3 methods with dispersion agree on the sign, and span 0.15 eV, or 12% of r²SCAN+rVV10's value. RPBE, without dispersion, has the same sign as r²SCAN+rVV10.", "zero_point_term_to_add_eV": {"r²SCAN+rVV10": 0.05}}, {"quantity": "reaction energy", "definition": "The energy of the path's end less that of the reactants apart. It's negative where the step releases energy. The product is the minimum in which this path ends, and may not be the lowest.", "eV": {"r²SCAN+rVV10": -0.17, "HSE06-D3(BJ)": 0.06, "rev-vdW-DF2": -0.03, "RPBE": 0.36}, "agreement": "The slab's 3 methods with dispersion disagree on the sign, and span 0.23 eV, or 135% of r²SCAN+rVV10's value. RPBE, without dispersion, has the opposite sign to r²SCAN+rVV10.", "zero_point_term_to_add_eV": {"r²SCAN+rVV10": 0.01}}, {"quantity": "reaction energy to the lowest product found", "definition": "The energy of the same bond's splitting, to the lowest product found, which another step's search on this surface had reached, and DFT relaxed again here. No path to that product was calculated. This case's series take this value. Its route or site: over two bonded atoms. In it In42 is bonded to F61, F63, As27, As39 and As47; As58 is bonded to H64, H62, Ga55 and In53; F63 is bonded to Ga55 and In42; H64 is bonded to As58. The lowest product also has In42–F61 formed, and In42–As58 parted, which its energy includes.", "eV": {"r²SCAN+rVV10": -1.09, "HSE06-D3(BJ)": -0.68, "rev-vdW-DF2": -0.82, "RPBE": -0.31}, "agreement": "The slab's 3 methods with dispersion agree on the sign, and span 0.41 eV, or 38% of r²SCAN+rVV10's value. RPBE, without dispersion, has the same sign as r²SCAN+rVV10."}], "states": {"about": "All of these are r²SCAN+rVV10's, unless a key names another method. An atom's number is its place in the cell, and a bonded neighbour is any atom within about 1.3 times the sum of the covalent radii, which at a saddle can be a mere contact. Energies count from the surface before the step, with any arriving gas far away. An imaginary wavenumber is from DFT's curvature along a direction that the optimiser's model gave, so its size is roughly a lower limit. Stiff vibrations are the harmonic ones above 1300 cm⁻¹, of the atoms around the reacting bonds alone. A slab's gap and edges are those of the whole thin slab at its k-points, surface states and underside included, so they aren't the material's own. Those points omit Γ, so they can overstate even the slab's gap, and serve only to compare states. Where a molecule has no bound empty level, its LUMO is a state of its box. The dipole is the whole cell's, and is positive where its positive end is on top. Bader's charges are from VASP's smooth valence density, in basins that critic2 found, and in tests lay up to 0.23 e from those of our DFT code (about 6% of Si's, and 10% of H's). ", "in_order": [{"state": "the surface before the step", "is": "a minimum", "lengths_Å": {"In53–As58": 2.74}, "stiff_vibrations_per_cm": [2181], "bonded_neighbours_Å": {"In53": "F61 1.99, As50 2.60, As38 2.61, As58 2.74", "As58": "H62 1.51, Ga55 2.45, In42 2.66, In53 2.74"}, "bader_charges_e": {"In53": 1.12, "As58": -0.32}, "gap_eV": {"r²SCAN+rVV10": 1.65, "HSE06-D3(BJ)": 2.02}, "band_edges_from_the_vacuum_eV": {"r²SCAN+rVV10": {"highest_filled": -5.63, "lowest_empty": -3.97}, "HSE06-D3(BJ)": {"highest_filled": -5.78, "lowest_empty": -3.77}}, "dipole_e_Å": -0.19}, {"state": "the arriving gas", "is": "a molecule of HF", "lengths_Å": {"F63–H64": 0.92}, "stiff_vibrations_per_cm": [4055], "bonded_neighbours_Å": {"F63": "H64 0.92", "H64": "F63 0.92"}, "bader_charges_e": {"F63": -0.77, "H64": 0.77}, "homo_lumo_gap_eV": {"r²SCAN+rVV10": 9.72, "HSE06-D3(BJ)": 10.73}}, {"state": "the adsorbed complex", "is": "a minimum off the path, the lowest that was found with the gas whole, which may lie at another site", "energy_eV": -1.26, "lengths_Å": {"F63–H64": 1.08, "F63–In53": 2.24, "H64–F61": 1.23}, "stiff_vibrations_per_cm": [1654, 2187], "bonded_neighbours_Å": {"In53": "F63 2.24, As50 2.55, As38 2.60, As58 2.71", "F61": "H64 1.23, Ga56 1.95", "F63": "H64 1.08, In53 2.24", "H64": "F63 1.08, F61 1.23"}, "bader_charges_e": {"In53": 0.97, "F61": -0.77, "F63": -0.8, "H64": 0.75, "sum over the atoms from the gas": -0.04}, "gap_eV": {"r²SCAN+rVV10": 1.65, "HSE06-D3(BJ)": 2.02}, "dipole_e_Å": -0.1, "other_bonds_since_the_reactants": "Ga56–F61 and F61–H64 formed, and In53–F61 parted"}, {"state": "the path's start", "is": "a minimum", "energy_eV": -0.29, "lengths_Å": {"As58–H64": 2.21, "F63–H64": 0.97, "In53–F63": 2.34, "In53–As58": 3.33}, "other_bonds_since_the_reactants": "Ga56–F61 formed"}, {"state": "the saddle", "is": "a saddle", "energy_eV": -0.12, "lengths_Å": {"As58–H64": 1.64, "F63–H64": 1.37, "In53–F63": 2.08, "In53–As58": 3.71}, "angles_deg": {"F63–H64–As58": 174, "In53–As58–H64": 37}, "imaginary_wavenumber_per_cm": 258, "stiff_vibrations_per_cm": [2217], "bonded_neighbours_Å": {"In53": "F63 2.08, F61 2.25, As50 2.53, As38 2.62", "As58": "H62 1.51, H64 1.64, Ga55 2.43, In42 2.70", "F63": "In53 2.08", "H64": "As58 1.64"}, "bader_charges_e": {"In53": 1.2, "As58": -0.15, "F63": -0.72, "H64": 0.23, "sum over the atoms from the gas": -0.48}, "gap_eV": {"r²SCAN+rVV10": 1.64, "HSE06-D3(BJ)": 2.01}, "dipole_e_Å": -0.19, "other_bonds_since_the_reactants": "Ga56–F61 formed"}, {"state": "the path's end", "is": "a minimum", "energy_eV": -0.17, "lengths_Å": {"As58–H64": 1.52, "F63–H64": 1.86, "In53–F63": 2.0, "In53–As58": 3.83}, "stiff_vibrations_per_cm": [2005, 2235], "bonded_neighbours_Å": {"In53": "F63 2.00, F61 2.27, As50 2.55, As38 2.65", "As58": "H62 1.50, H64 1.52, Ga55 2.45, In42 2.72", "F63": "In53 2.00", "H64": "As58 1.52"}, "bader_charges_e": {"In53": 1.25, "As58": 0.08, "F63": -0.73, "H64": -0.07, "sum over the atoms from the gas": -0.8}, "gap_eV": {"r²SCAN+rVV10": 1.64, "HSE06-D3(BJ)": 2.01}, "dipole_e_Å": -0.25, "other_bonds_since_the_reactants": "Ga56–F61 formed"}]}, "structures": {"about": "Positions in Å of the reacting groups and the atoms that hold them, with the vacuum along +z. The minima and saddles are r²SCAN+rVV10's. The slab is periodic in its plane, so two bonded atoms may be printed a cell apart.", "the path's start": "As38 2.52 3.54 12.52; In42 6.81 5.85 12.62; As50 2.77 7.73 14.76; In53 2.71 5.22 14.49; Ga55 7.29 2.42 14.12; As58 5.92 4.36 14.67; F61 0.67 5.60 15.46; H62 6.89 4.98 15.67; F63 3.30 3.79 16.25; H64 4.22 3.76 15.95", "the saddle": "As38 2.53 3.57 12.55; In42 6.83 5.91 12.56; As50 2.73 7.70 14.75; In53 2.59 5.18 14.62; Ga55 7.38 2.30 14.12; As58 6.21 4.36 14.68; F61 0.57 5.62 15.50; H62 7.13 4.92 15.74; F63 3.56 4.01 16.04; H64 4.80 4.13 15.48", "the path's end": "As38 2.53 3.60 12.57; In42 6.85 5.97 12.50; As50 2.73 7.67 14.77; In53 2.56 5.13 14.73; Ga55 7.42 2.24 14.11; As58 6.31 4.36 14.63; F61 0.50 5.64 15.53; H62 7.12 4.90 15.78; F63 3.30 3.84 16.09; H64 4.97 4.11 15.32"}, "notes_on_the_results": {"doubts": ["The path's start lies 0.98 eV above the adsorbed complex. No path up to it was converged, so a higher saddle may lie there.", "By the path's start F61 has already moved by over 1 Å, with Ga56–F61 formed. No saddle was located for that, and one may lie higher."]}, "run_times": ["search for the lowest product with the learned potential PET-MAD and D3(BJ), 2 runs (62 to 64 atoms): 142 to 149 s each on 16 vCPUs (AMD EPYC, Intel Xeon).", "r²SCAN+rVV10 relaxation in VASP, with the learned potential PET-MAD choosing the steps, 11 runs (60 to 64 atoms): 616 to 2,405 s each on 32 vCPUs (AMD EPYC, Intel Xeon).", "r²SCAN+rVV10 single point in VASP, after a rough start in RPBE, 15 runs (60 to 64 atoms): 427 to 1,972 s each on 32 vCPUs (AMD EPYC, Intel Xeon).", "r²SCAN+rVV10 relaxation of a molecule in VASP, with the learned potential PET-MAD choosing the steps (2 atoms): 112 s on 8 vCPUs (AMD EPYC).", "r²SCAN+rVV10 single point of a molecule in VASP, after a rough start in RPBE (2 atoms): 94 s on 8 vCPUs (AMD EPYC).", "relaxations with the learned potential PET-MAD and D3(BJ) (62 atoms): 66 s on 8 vCPUs (AMD EPYC).", "search for the step's paths with the learned potential PET-MAD and D3(BJ) (64 atoms): 1,238 s on 16 vCPUs (Intel Xeon).", "starts for a second search with the learned potential PET-MAD and D3(BJ) (64 atoms): 170 s on 8 vCPUs (AMD EPYC).", "searches for saddles and their ends with a learned potential, and not DFT (64 atoms): 173 s on one shared H100.", "single points on a second search's paths with the learned potential PET-MAD and D3(BJ) (64 atoms): 17 s on 4 vCPUs (Intel Xeon).", "r²SCAN+rVV10 search for saddles and their ends in VASP, with the learned potential PET-MAD choosing the steps (64 atoms): 5,763 s on 32 vCPUs (Intel Xeon).", "r²SCAN+rVV10 relaxation in VASP, by BFGS steps (64 atoms): 2,431 s on 32 vCPUs (Intel Xeon).", "rev-vdW-DF2 single point in VASP, after a rough start in RPBE, 5 runs (62 to 64 atoms): 887 to 2,581 s each on 32 vCPUs (AMD EPYC, Intel Xeon).", "RPBE single point in VASP, after a rough start in RPBE, 5 runs (62 to 64 atoms): 479 to 608 s each on 32 vCPUs (AMD EPYC, Intel Xeon).", "HSE06-D3(BJ) single point in VASP, after a rough start in RPBE, 5 runs (62 to 64 atoms): 2,043 to 4,497 s each on 32 vCPUs (AMD EPYC, Intel Xeon).", "rev-vdW-DF2 single point of a molecule in VASP, after a rough start in RPBE (2 atoms): 34 s on 8 vCPUs (AMD EPYC).", "RPBE single point of a molecule in VASP, after a rough start in RPBE (2 atoms): 20 s on 8 vCPUs (AMD EPYC).", "HSE06-D3(BJ) single point of a molecule in VASP, after a rough start in RPBE (2 atoms): 30 s on 8 vCPUs (AMD EPYC).", "r²SCAN+rVV10 force constants by finite differences in VASP, 4 runs (62 to 64 atoms): 7,529 to 17,693 s each on 32 vCPUs (AMD EPYC, Intel Xeon).", "r²SCAN+rVV10 force constants by finite differences in VASP (2 atoms): 263 s on 8 vCPUs (AMD EPYC)."]}